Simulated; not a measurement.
{"formula": "Mn3Sn", "space_group": "P6_3/mmc", "property": "relaxed structure and ground state", "method": {"name": "OFR2", "program": "VASP 6.6.1", "in_general": "The crystal is relaxed with density functional theory in VASP, a plane-wave PAW code, using OFR2, a meta-GGA functional that takes the density's Laplacian in place of the orbitals' kinetic energy, with spin. DFT starts from a learned potential's guess (PET-MAD or PET-OMat) where that lies near the starting structure, and from the starting structure too where the guess goes far. A few collinear magnetic orders are tried wherever a moment survives, and the relaxation keeps the starting symmetry unless such an order lowers it. All this is at 0 K, for perfectly ordered crystals, without zero-point energy, spin–orbit coupling, a Hubbard U or long-range dispersion forces. VASP gives the energies, forces and stresses, and our own optimiser moves the atoms and the cell, with the stress corrected for the finite cutoff. In our tests 14 of 17 magnets with up to four atoms gave a result, for 4 to 38 core-hours each, and most larger ones hadn't after three hours on 16 CPUs. Its stress missed its energy's slope by enough to move the volumes of elemental H, Mn and Fe by 4 to 5%, and its forces on Zr were noisy by up to 0.08 eV/Å. Two elements that it doesn't take here converged in it to energies that seem too low by over 0.1 eV per atom, and a compound could do the same.", "caveats": ["In our tests this functional took one or more elements, which it isn't run on, to energies that seem too low by over 0.1 eV per atom. A compound could do the same.", "Real crystals have a little extra Mn on the Sn sites. This is the ideal Mn₃Sn."]}, "caution": "Some of these results are doubtful; see the notes after them.", "structure": {"cell": {"a": 5.392, "c": 4.279}, "sites": [["Mn", "6h", 0.8491, 0.6982, 0.25], ["Sn", "2c", "1/3", "2/3", 0.25]], "relaxed_in": "OFR2", "starting_structure": "a measured one from the Crystallography Open Database", "before_relaxation": {"space_group": "P6_3/mmc", "cell": {"a": 5.67, "c": 4.53}, "sites": [["Mn", "6h", 0.833, 0.666, 0.25], ["Sn", "2c", "1/3", "2/3", 0.25]]}}, "values": {"volume_Å3_per_atom": 13.47, "density_g_per_cm3": 8.74, "formation_energy_eV_per_atom": 0.073, "band_gap_eV": 0.0, "magnetic_order": "antiferromagnetic", "net_spin_moment_μB_per_formula_unit": 0.0, "largest_atomic_spin_moment_μB": 2.36}, "measured": ["Measured at an unlisted temperature: a = 5.670 Å and c = 4.530 Å (Transactions of the Metallurgical Society of AIME 242, 1661, 1968; COD 1522909). The relaxed volume is 14.6% smaller. In the measured cell, the relaxed fractional coordinates put every atom within 0.16 Å of its measured place. One Mn atom's nearest neighbours in the measured crystal include Mn at 2.84 Å, and in the relaxed one those two lie 2.44 Å apart."], "notes_on_the_results": {"notes": ["Relaxed Mn₃Sn: space group P6_3/mmc, 8 atoms in the primitive cell, 13.47 Å³ per atom, 8.74 g/cm³", "Neighbours: Mn has 8 Mn (2 at 2.44, 4 at 2.56 and 2 at 2.95 Å) and 4 Sn (2 at 2.70 and 2 at 2.74 Å) [anticuboctahedron]. Sn has 12 Mn (6 at 2.70 and 6 at 2.74 Å) [anticuboctahedron]. The shortest Sn–Sn distance is 3.78 Å.", "This relaxation began from a learned potential's guess, far from the starting structure, from which the calculation couldn't be completed.", "Formation energy: 0.073 eV per atom, from antiferromagnetic γ-Mn (space group I4/mmm, not its usual form) and grey Sn (space group Fd-3m).", "Magnetism: antiferromagnetic, with no net moment. Spins are parallel out to 2.44 Å, and opposed in all of the Mn–Mn pairs at 2.56 Å and in 2/3 at 2.95 Å. The moments within atomic spheres, whose radii are about 0.4 of each atom's shortest bond and so grow with it, are Mn ±2.36 and ±2.15 μB.", "This is the lowest state found from 19 collinear starts. On the structure relaxed from parallel spins, rougher runs with fewer k-points give the states these energies in meV per Mn, by the share of Mn–Mn pairs that are opposed: this order (none at 2.44 Å, all at 2.56 Å and 2/3 at 2.95 Å), −24; none at 2.44 Å, all at 2.56 Å and none at 2.95 Å, −19.3; none at 2.44 Å, half at 2.56 Å and none at 2.95 Å, −12.3; 2/3 at 2.44 Å, 2/3 at 2.56 Å and 2/3 at 2.95 Å, −7.6; parallel (1.8 μB on Mn), 0. Relaxing this state failed or led to another, so its structure is not its own minimum. The list leaves out further states, from −7.0 up.", "Band gap (OFR2): none, as the valence and conduction bands overlap, by at least 0.15 eV. The density of states at the Fermi level, averaged over about 0.1 eV, is 0.13 per eV per atom."]}, "run_times": {"this_calculation": ["VASP, OFR2 single point, 7 runs (8 atoms, light settings): from 2.2 min (288 k-points) to 45 min (252 k-points, spin-polarised) on 4 vCPUs, summing to 91 min.", "VASP, OFR2 single point, 17 runs (spin-polarised): from 3.1 min (8 atoms, 288 k-points, light settings) to 96 min (16 atoms, 288 k-points) on 16 vCPUs, summing to 5.3 h.", "The learned potential PET-OMat, finite-difference Hessian to precondition DFT's relaxation, 5 runs: from 9 s to 12 s (both of those: 8 atoms) on 4 vCPUs, summing to 51 s.", "VASP, OFR2 relaxation (8 atoms, 252 k-points, spin-polarised, 5 steps): 69 min on 16 vCPUs (Intel Xeon).", "VASP, OFR2 relaxation, with its SCF unconverged, 5 runs (8 atoms, spin-polarised): from 43 min (80 k-points) to 2.8 h (576 k-points) on 16 vCPUs, summing to 7.0 h.", "VASP, OFR2 relaxation, with its SCF unconverged, 2 runs (16 atoms, 108 k-points, spin-polarised): 4.3 to 8.8 h each on 32 vCPUs (AMD EPYC).", "VASP, check of an input that wasn't run, unfinished, 3 runs: 2 to 3 s each on 16 vCPUs (AMD EPYC), summing to 7 s.", "VASP, check of an input that wasn't run, unfinished: 2 s on 32 vCPUs (AMD EPYC).", "VASP, OFR2 relaxation, unfinished (8 atoms, 576 k-points, spin-polarised): 6.0 h on 16 vCPUs (AMD EPYC).", "VASP, OFR2 single point with band energies (16 atoms, 288 k-points, bands at 481 k-points, spin-polarised): 4.2 h on 32 vCPUs (AMD EPYC).", "Together these used 873 vCPU-hours."]}}